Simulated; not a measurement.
{"property": "XPS core-level shifts at a defect", "host": "Hf₀.₅Zr₀.₅O₂ in hafnia's polar orthorhombic form, with Hf and Zr in alternate (001) planes", "formula": "HfZrO4", "space_group": "Pc", "defect": "C on a site of O next to Y on a site of Zr", "symbol": "C_O–Y_Zr(+1)", "charge": 1, "series": ["Core-level shifts of Y in Hf₀.₅Zr₀.₅O₂ in hafnia's polar orthorhombic form, with Hf and Zr in alternate (001) planes", "Core-level shifts of C in Hf₀.₅Zr₀.₅O₂ in hafnia's polar orthorhombic form, with Hf and Zr in alternate (001) planes", "Core-level shifts of the host's atoms around a guest on a site of O next to Y on a site of Zr in Hf₀.₅Zr₀.₅O₂ in hafnia's polar orthorhombic form, with Hf and Zr in alternate (001) planes"], "method": "Every value is calculated by DFT, and not measured, in the plane-wave PAW program VASP 6.6.1. The cell has 144 sites, on a lattice from r²SCAN in our DFT code, with one mean-value k-point, a cutoff of 410 eV and the PAW files C, Hf_sv_GW, O, Y_sv and Zr_sv. The start is the lowest state of this charge in an earlier search of many sites, shapes and spins, in r²SCAN and HSE06. Its relaxation is in the meta-GGA r²SCAN, as a closed shell. That state's bonds, charges and core levels are used to choose at most three atoms, within 5.5 Å of the defect. On that structure, r²SCAN, the screened hybrid HSE06 and the GGA PBEsol give each one's binding energy as the difference of two total energies (ΔSCF), without and with a whole core hole. Its electron leaves the cell, the valence electrons relax, and the atoms and the other core electrons are held. The hole has no spin, and there is no spin–orbit coupling. Such an energy holds a constant of the PAW file, so only its shift is given, from a reference in the same supercell. Our own code aligns each cell with the perfect one by its far atoms' core levels, and takes out the potential of a charged defect's images, as Kumagai and Oba's point charges (Phys. Rev. B 89, 195205) in the crystal's calculated static permittivity. Bader charges are from critic2, with the smooth valence density summed in the whole density's basins, so they can differ from all-electron ones. The warm-ups start from neutral atoms' density, which in a charged cell draws a harmless warning from VASP's mixer (BRMIX).", "definitions": "A positive shift is to a higher binding energy. It's that between two peaks of one sample, with one Fermi level, in the limit of few defects. A defect that moves the Fermi level also moves all the peaks together, which isn't counted. A charged defect's own potential is counted, with no screening by free carriers or by a nearby defect of the other sign. The initial-state part is from the Kohn–Sham core level in the ground state, and the screening part is the rest, which is negative where the electrons screen the hole better than at the reference. The final state is the one that an SCF with a closed shell reached, and there are no satellites, widths or intensities. Few atoms lie beside a dilute defect, so a shift doesn't show that its peak could be seen. A small v is a vacancy.", "lab_check": "This method missed its lab check, whose mark was a mean miss of 25%. On 36 shifts of a host's atom with one or two known bonds changed, r²SCAN's mean miss was 0.63 eV, or 56% of the measured shifts' mean size (59% in HSE06 and 52% in PBEsol). Of the 34 that were measured at 0.3 eV or more, it gave 33 the right sign and 1 almost no shift, but it gave the smaller shift of Si–H in silicon the wrong sign. All are lines of O, C, Si, Ge or As, so no metal's line was checked, and none was measured at a lone defect in a bulk crystal. They are of the same bond at a surface, at an interface or in a film, where its strain, screening and charge differ. Our shift was too large in 13 of the 14 where our defect was charged (mostly O–H), and too small in 15 of the 22 where it was neutral. On 6 shifts between two forms of a guest, mostly in heavily doped or implanted samples, r²SCAN's mean miss was 2.55 eV (89%), with every sign right. Most of that miss is from two shifts in SiO₂ between forms of opposite charge, which it made about 2.5 times too large.", "known_error": "In our tests in r²SCAN, a cell about twice as large moved 35 shifts at 16 charged defects by a mean 0.02 eV (1.5% of their mean size) and at most 0.08, and 12 shifts at 6 neutral ones by a mean 0.04 eV (6%) and at most 0.15, at a deep defect in silicon. A cutoff of 600 eV with harder PAW files for the light elements moved 20 shifts by a mean 0.01 eV (0.7%). Like atoms' core levels in the perfect cells differ by up to 0.04 eV, and mostly by under 0.01, so a shift of under 0.1 eV means little. Searching 61 defects again, with three times the random moves, found a lower state at 7 of their 183 stable charges (4%).", "notes": ["In our tests on a few gas molecules, this PAW file for Hf, with its frozen core, made Hf 4f shifts from the HfO₂ molecule's line about 0.3 eV (19%) larger than all-electron ΔSCF's in PySCF."], "lines": [{"line": "Y 3d", "atom": "Y1", "which": "the defect's own Y", "neighbours_in_r²SCAN": "7 O at 2.20 to 2.84 Å and 1 C at 2.60 Å", "Bader_charge_in_r²SCAN_e": 2.23, "against": "the line of Y_Hf(-1) in the same crystal", "shift_eV": {"r²SCAN": 0.8, "HSE06": 0.84, "PBEsol": 0.73}, "agreement_between_methods": "The three methods agree on the sign. They span 0.11 eV, or 14% of their mean size.", "parts_in_r²SCAN_eV": {"initial_state": 0.98, "screening": -0.18}, "alignment_and_images_included_in_r²SCAN_eV": 0.27, "reference_sites_in_r²SCAN": [{"neighbours": "7 O at 2.16 to 2.35 Å", "Bader_charge_e": 2.24}]}, {"line": "C 1s", "atom": "C2", "which": "the defect's own C", "neighbours_in_r²SCAN": "2 O at 1.49 to 1.50 Å, 2 Hf at 2.11 to 2.33 Å and 1 Y at 2.60 Å", "Bader_charge_in_r²SCAN_e": -0.07, "against": "the line of C_O(-2) in the same crystal", "shift_eV": {"r²SCAN": 5.27, "HSE06": 5.36, "PBEsol": 4.99}, "agreement_between_methods": "The three methods agree on the sign. They span 0.37 eV, or 7% of their mean size.", "parts_in_r²SCAN_eV": {"initial_state": 4.67, "screening": 0.6}, "alignment_and_images_included_in_r²SCAN_eV": 0.35, "reference_sites_in_r²SCAN": [{"neighbours": "2 Hf at 2.09 to 2.15 Å, 2 Zr at 2.10 to 2.13 Å and 3 O at 2.63 to 2.64 Å", "Bader_charge_e": -1.77}]}, {"line": "Hf 4f", "atom": "Hf5", "which": "the Hf whose bonds the defect changes most, or one of several such, which is on or near a site of its own, 2.1 Å from the nearest part of the defect", "neighbours_in_r²SCAN": "6 O at 2.01 to 2.27 Å and 1 C at 2.11 Å", "Bader_charge_in_r²SCAN_e": 2.44, "against": "the line of Hf in the perfect crystal", "shift_eV": {"r²SCAN": -0.62, "HSE06": -0.65, "PBEsol": -0.55}, "agreement_between_methods": "The three methods agree on the sign. They span 0.10 eV, or 16% of their mean size.", "parts_in_r²SCAN_eV": {"initial_state": -0.43, "screening": -0.19}, "alignment_and_images_included_in_r²SCAN_eV": 0.08, "reference_sites_in_r²SCAN": [{"neighbours": "7 O at 2.04 to 2.25 Å", "Bader_charge_e": 2.66}]}], "structure_in_r²SCAN": {"shape": "One Y lies on a 7-fold site of Zr, with 7 O at 2.20 to 2.84 Å and 1 C at 2.60 Å. One C lies between the sites, with 2 O at 1.49 to 1.50 Å, 2 Hf at 2.11 to 2.33 Å and 1 Y at 2.60 Å. A 3-fold site of O is empty, 1.94 Å from the Y and 1.65 Å from the C. Those two atoms are 2.60 Å apart. The empty site of O is of kind 4 of 4, which has 2 Zr at 2.04 to 2.16 Å and 1 Hf at 2.13 Å in the perfect crystal.", "largest_force_eV_per_Å": 0.03, "triplet_above_the_closed_shell_at_this_structure_and_k_point_eV": 2.77, "nearest_and_most_shifted_atoms": {"columns": "atom, x, y and z (Å from the defect's middle), Bader charge (e), and initial-state shift (eV; C 1s, Hf 4f, O 1s, Y 3d and Zr 3d) from its own site in the perfect crystal, or for one of the defect's own atoms from its reference", "rows": ["Y1 -0.484 0.913 0.981 +2.23 +0.98", "C2 0.281 -0.159 -1.260 -0.07 +4.67", "O3 -0.908 -0.092 -2.163 -1.21 +1.70", "O4 1.334 -0.746 -2.154 -1.21 +1.68", "Hf5 -0.381 -2.127 -1.616 +2.44 -0.43", "O6 0.815 2.046 2.345 -1.34 -0.23", "O7 -2.363 -0.125 0.194 -1.33 -0.02", "O8 -1.701 2.371 -0.315 -1.35 -0.17", "O9 -1.262 -0.116 2.887 -1.32 -0.14", "Hf10 2.264 1.038 -1.465 +2.60 -0.17", "Zr11 2.124 -1.823 1.046 +2.63 +0.26", "O12 -1.872 2.336 2.300 -1.34 -0.08", "O13 1.076 2.238 -0.251 -1.32 -0.25", "O14 0.953 -3.021 -0.263 -1.36 +0.59", "O15 1.288 -0.627 2.580 -1.35 +0.45", "O16 2.718 -0.046 0.279 -1.33 +0.25", "O17 -1.674 -2.801 -0.233 -1.33 +0.38", "O18 -1.950 -2.785 -2.836 -1.34 +0.36", "O19 3.388 -2.768 2.296 -1.32 +0.46"]}, "references": {"C_O(-2)": "One C lies on a 4-fold site of O, with 2 Hf at 2.09 to 2.15 Å, 2 Zr at 2.10 to 2.13 Å and 3 O at 2.63 to 2.64 Å. The site of O that holds C is of kind 1 of 4, which has 2 Hf at 2.12 to 2.24 Å and 2 Zr at 2.15 to 2.26 Å in the perfect crystal.", "Y_Hf(-1)": "One Y lies on a 7-fold site of Hf, with 7 O at 2.16 to 2.35 Å."}, "primitive_cell_Å": ["0.0000 5.0511 0.0000", "-0.0077 0.0000 5.0781", "5.2654 0.0000 -0.0080"], "supercell_matrix": [[-2, 1, -1], [1, -2, -1], [-1, -2, 1]], "nearest_image_Å": 12.5}, "run_times": ["r²SCAN relaxation in VASP, with core levels and a triplet's single point, 3 runs (144 atoms): 876 to 993 s each on 16 vCPUs (AMD EPYC, Intel Xeon).", "r²SCAN relaxation of the perfect cell in VASP, with core levels (144 atoms): 748 s on 16 vCPUs (AMD EPYC).", "r²SCAN single point in VASP, and its Bader charges in critic2, 4 runs (144 atoms): 177 to 341 s each on 16 vCPUs (AMD EPYC, Intel Xeon).", "r²SCAN single points without a core hole and with each, in VASP, from a semilocal warm-up, 5 runs (144 atoms): 438 to 2,209 s each on 16 vCPUs (AMD EPYC).", "HSE06 single point without a core hole, in VASP, from a semilocal warm-up, 4 runs (144 atoms): 1,276 to 1,587 s each on 16 vCPUs (AMD EPYC).", "HSE06 single point with a core hole, in VASP, from a semilocal warm-up, 10 runs (144 atoms): 953 to 1,742 s each on 16 vCPUs (AMD EPYC, Intel Xeon).", "PBEsol single points without a core hole and with each, in VASP, from a semilocal warm-up, 5 runs (144 atoms): 208 to 551 s each on 16 vCPUs (AMD EPYC, Intel Xeon).", "PBEsol single point without a core hole, in VASP, from a semilocal warm-up (144 atoms): 122 s on 16 vCPUs (AMD EPYC)."]}